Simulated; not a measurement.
{"formula": "CuAsSe2", "space_group": "Pnma", "property": "one free layer's structure and bands, and the energy to peel it off the crystal", "method": {"name": "r²SCAN+rVV10", "program": "dft", "known_error": "In our tests its exfoliation energies lay within the wide scatter of measurements for three crystals and 35% under the one measurement for a fourth, and of gapless layers only graphene has been compared, whose work function it put 0.3 eV too low."}, "notes": ["The layer's values leave out spin–orbit coupling.", "The layer was relaxed with about 14 Å of vacuum between its images, keeping its symmetry, and wasn't tested for distortions or unstable vibrations. Its cell is converged to about 0.3% by its stress, with any steps made between relaxations in fixed cells.", "The space group and the ground state are the bulk crystal's, as are the sizes of the errors in the later notes, though their warnings about the method hold for the layer too.", "The remaining notes are on the crystal's structure and ground state.", "r²SCAN+rVV10 puts Cu's and Ag's filled d levels too high, so such a compound's gap is typically 0.6 to 1.1 eV too narrow, and can close."], "caution": "Some of these results are doubtful; see the notes after them.", "structure": {"free_layer": {"layer_group_in_its_standard_setting": "pm2_1b", "cell": {"a": 3.749, "b": 6.239, "gamma": 90.0}, "columns": ["element", "x", "y", "height_Å"], "atoms": [["Cu", 0.0, 0.5029, -1.174], ["Cu", 0.0, 0.0029, 1.174], ["As", 0.5, 0.0051, -2.596], ["As", 0.5, 0.5051, 2.596], ["Se", 0.5, 0.376, -2.393], ["Se", 0.0, 0.8819, -1.075], ["Se", 0.0, 0.3819, 1.075], ["Se", 0.5, 0.876, 2.393]], "relaxed_in": "r²SCAN+rVV10"}, "bulk_crystal": {"cell": {"a": 6.182, "b": 3.814, "c": 14.755}, "sites": [["Cu", "4c", 0.2391, 0.25, 0.173], ["As", "4c", 0.2504, 0.25, 0.9332], ["Se", "4c", 0.1338, 0.25, 0.5927], ["Se", "4c", 0.3565, 0.25, 0.3269]], "relaxed_in": "r²SCAN+rVV10", "starting_structure": "a calculated one from the Open Quantum Materials Database"}}, "values": {"exfoliation_energy_meV_per_Å2": 36.1, "exfoliation_energy_meV_per_atom": 106, "layer_band_gap_eV": 0.0, "layer_work_function_eV": 4.54, "layer_magnetic_order": "none", "layer_thickness_between_outermost_nuclei_Å": 5.19, "layer_strain_when_freed_percent": {"least": -1.7, "greatest": 0.9}, "layer_spacing_in_the_crystal_Å": 7.38, "shortest_contact_between_layers_Å": 3.11}, "ground_state": {"method": "r²SCAN+rVV10", "program": "dft", "energy_above_hull_meV_per_atom": 23, "magnetic_order": "none"}, "notes_on_the_results": {"notes": ["The layer's bands touch or nearly do, so in this method any gap is under 0.05 eV.", "The shortest contact between the crystal's layers is As–Se, which may be partly a chemical bond, unlike those in the van der Waals crystals of our tests."]}, "run_times": {"this_property": ["r²SCAN+rVV10 single point, 10 runs (16 atoms, 120 k-points): 12 to 22 s each on 16 vCPUs (AMD EPYC), summing to 2.7 min.", "r²SCAN+rVV10 single point, 4 runs (8 atoms, cell with vacuum): from 16 s (40 k-points) to 41 s (135 k-points) on 4 vCPUs (AMD EPYC), summing to 1.9 min.", "r²SCAN+rVV10 relaxation in a fixed cell, 5 runs (8 atoms, 40 k-points, cell with vacuum): from 12 s (6 steps) to 19 s (4 steps) on 16 vCPUs (AMD EPYC), summing to 73 s.", "r²SCAN+rVV10 single point with band energies, 2 runs (8 atoms, 135 k-points, cell with vacuum): 16 s (bands at 16 k-points) and 21 s (bands at 130 k-points) on 16 vCPUs (AMD EPYC).", "Together these used 80 vCPU-minutes."]}}